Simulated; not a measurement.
{"material": "amorphous SiO₂/largely crystalline HfO₂ with an oxide layer of 75% Mg and 25% Y", "family": "dipole layers between amorphous silica and largely crystalline hafnia", "design": {"dopant": "Mg", "codopant": "Y", "share": 25}, "added_cations_1e14_per_cm2": {"Mg": 5.44, "Y": 1.81}, "method": "Learned potentials made this structure. NEP89 quenched the two films, and PET-MAD relaxed them, and then, with every mass set to 25 u, melted the middle of the stack at 5000 K, held it at 3200 K for 4.5 ps, cooled it to 1400 K in 9 ps and then to 100 K, and relaxed it. r²SCAN at 500 eV (PAW, Γ point, dipole correction) then relaxed it for up to 12 steps, towards 0.12 eV/Å. Atoms tagged 0 stayed where the potentials put them, and those tagged 2 moved as one body. The undoped stacks' and crystalline oxides' values were calculated beforehand in the DFT code, with the same PAW files. A threshold shift is the vacuum step of a blank, which is the same stack with a layer of HfO₂, less this stack's.", "check_against_measurements": "This method missed its check: for six elements, differences between mean shifts were 0.32 V off, where 0.25 was allowed and predicting no change gives 0.44. That supports a large change's direction, and not its size. The other quantities are unchecked. Measured with Y alone, in other stacks: −0.14 V for 0.1 nm of its oxide, and −0.22 V for 0.7 nm (Zheng et al., IEEE Transactions on Electron Devices, 2022).", "limits": "There is no silicon channel, gate metal or fixed charge, and the layer was put at the interface by hand. The potentials have no explicit long-range electrostatics. PET-MAD's energies favour large dipoles more than r²SCAN's do, so it probably exaggerates differences between layers. The slab's free faces can set its gap. The melt's height is fixed by an assumed volume for each oxide, which the added thickness mostly repeats.", "note": "This is one small glass. Its step scatters from glass to glass by 0.6 to 1.2 V, depending on the layer, so only the mean of many is a prediction. A state's shares are as the DFT code divides it among the atoms, and another division would give other shares.", "zero_of_the_shifts": "The blank only adds HfO₂ to HfO₂, which should shift nothing, yet its vacuum step lies 0.26 ± 0.05 V from that of the stack with no layer, for an unknown cause. So the zero of these shifts is unsure by about that much, and those from the blank were mostly more negative than the measured ones.", "threshold_shift_of_all_cells_V": {"mean": -0.3, "standard_error": 0.068, "cells": 128, "mean_from_the_stack_with_no_layer": -0.035}, "r2SCAN": {"vacuum_step_hafnia_less_silica_eV": -1.295, "slab_gap_eV": 4.256, "highest_filled_state_shares": {"Si": 0.05, "O": 0.94, "Hf": 0.0, "Y": 0.0, "Mg": 0.01}, "lowest_empty_state_shares": {"Si": 0.0, "O": 0.4, "Hf": 0.59, "Y": 0.0, "Mg": 0.0}, "threshold_shift_V": 0.674, "largest_force_left_eV_per_angstrom": 0.036, "dopants": {"Mg": {"effective_coordination_number": 4.54, "oxygen_bond_angstrom": 2.039, "share_of_its_oxygens_on_Si": 0.64, "share_of_its_oxygens_on_Hf": 0.64}, "Y": {"effective_coordination_number": 5.26, "oxygen_bond_angstrom": 2.283, "share_of_its_oxygens_on_Si": 0.25, "share_of_its_oxygens_on_Hf": 0.83}}, "Si_O_Si_bridges": 40, "oxygens_on_one_Si": 16, "O_O_bonds": 0}, "structure_from_the_learned_potentials": {"cell_angstrom": [10.5, 10.5, 29.0], "elements": "Si O O Si Si O O O O Si O O O Si O Si O Si O O O O Si O Si Si Si Si O O Si O O O Si Si Si Si O O O O Si O O O Si O O O O O O O O Si O O O O O O O O O Si O Si O Si O Si O O O Hf O O Hf O Hf Hf Hf O O Hf Hf O Hf O O O Hf O Hf O O O O O Hf Hf O O Hf O Hf O O O O O O Hf Hf O O Hf O O O O O Hf O Hf O O O Hf O Hf O O O Hf Hf O O Hf O O O O Y O Mg O Mg Y O O O Mg Mg O Mg O O O Mg", "tags": "01111010111010101101110001110011001101001000010100111111110111100010000121221121212121122221121111212221221111211112212212112222221221121211212111111111111111111", "positions_angstrom": [[6.169, 8.598, 8.85], [2.635, 9.518, 13.18], [10.131, 3.151, 10.162], [8.747, 0.947, 12.06], [4.116, 6.125, 16.107], [3.147, 6.063, 7.091], [3.804, 4.482, 13.381], [7.966, 6.501, 6.348], [5.571, 8.079, 10.289], [5.831, 8.128, 14.615], [6.073, 9.65, 15.163], [3.481, 0.656, 8.511], [6.43, 4.153, 13.699], [1.668, 5.991, 7.781], [5.962, 8.28, 13.004], [1.436, 3.488, 6.482], [0.616, 0.226, 14.451], [1.829, 9.653, 14.616], [7.749, 8.847, 9.041], [0.651, 8.735, 17.789], [4.997, 1.126, 10.536], [2.463, 9.013, 10.488], [9.06, 3.06, 6.828], [9.16, 4.525, 7.472], [2.323, 1.757, 8.698], [10.448, 3.423, 11.744], [5.288, 4.545, 12.64], [1.29, 7.949, 10.072], [2.502, 4.258, 5.469], [5.231, 5.897, 5.691], [8.958, 7.986, 9.682], [5.124, 4.8, 16.089], [0.892, 1.212, 9.22], [1.892, 6.64, 9.261], [5.331, 7.445, 11.757], [2.67, 3.28, 13.335], [6.396, 6.218, 6.835], [2.536, 8.416, 12.028], [6.425, 4.864, 7.772], [9.197, 1.808, 7.861], [4.435, 7.354, 15.078], [5.918, 7.503, 7.69], [6.14, 3.351, 7.195], [2.119, 2.193, 7.146], [5.834, 2.175, 8.265], [2.985, 2.725, 9.871], [3.899, 4.96, 6.118], [3.74, 7.379, 12.083], [10.445, 3.09, 5.887], [4.702, 3.563, 6.446], [1.12, 7.496, 11.723], [1.411, 3.741, 12.38], [9.483, 4.603, 12.278], [1.03, 8.252, 14.714], [5.78, 5.915, 11.929], [4.089, 2.366, 11.056], [5.113, 3.578, 11.335], [8.967, 0.827, 10.427], [7.493, 2.953, 6.313], [9.168, 7.132, 14.042], [8.688, 7.531, 11.151], [10.473, 8.687, 9.543], [2.311, 2.838, 14.859], [9.209, 6.753, 8.679], [0.376, 6.528, 6.86], [5.028, 0.92, 8.929], [9.925, 2.054, 12.513], [9.854, 1.72, 9.343], [5.696, 10.062, 8.429], [9.309, 6.097, 7.23], [1.32, 4.409, 7.842], [8.473, 6.818, 15.456], [7.376, 10.213, 21.713], [7.328, 9.178, 17.967], [2.122, 2.478, 23.479], [5.626, 3.849, 22.004], [8.659, 5.282, 16.006], [7.298, 6.178, 18.005], [3.878, 6.433, 23.107], [2.126, 8.849, 19.873], [2.126, 3.848, 22.006], [7.33, 0.888, 14.613], [9.125, 9.099, 22.006], [5.721, 1.197, 19.08], [5.628, 5.287, 23.53], [7.35, 2.291, 19.417], [0.425, 7.477, 19.441], [7.374, 7.687, 21.522], [0.378, 6.434, 23.107], [0.373, 7.686, 21.522], [9.125, 7.729, 23.48], [5.646, 8.833, 19.949], [2.22, 10.17, 17.983], [5.627, 0.038, 23.529], [1.963, 4.822, 18.115], [2.508, 5.792, 16.249], [9.146, 6.362, 19.647], [9.15, 3.578, 19.779], [2.123, 7.728, 23.482], [9.242, 7.938, 16.394], [2.125, 9.098, 22.008], [7.377, 6.434, 23.106], [3.87, 7.686, 21.523], [2.084, 1.073, 19.525], [0.376, 1.185, 23.104], [0.376, 10.212, 21.716], [0.305, 2.143, 19.261], [5.587, 6.333, 19.83], [8.903, 1.072, 18.969], [4.431, 6.563, 17.666], [0.372, 2.436, 21.52], [3.797, 3.791, 17.967], [0.334, 3.484, 17.683], [9.011, 5.016, 18.145], [7.327, 7.677, 19.416], [9.126, 0.037, 23.53], [3.869, 2.436, 21.52], [5.652, 5.001, 18.347], [0.377, 4.963, 21.717], [2.126, 0.036, 23.53], [1.99, 3.574, 19.793], [5.623, 2.479, 23.475], [0.299, 6.053, 17.794], [3.979, 7.665, 19.439], [2.128, 5.286, 23.531], [3.876, 1.185, 23.105], [9.123, 2.479, 23.476], [3.876, 4.962, 21.716], [5.623, 7.729, 23.478], [9.126, 3.85, 22.004], [7.286, 3.62, 17.828], [7.376, 1.186, 23.103], [3.875, 10.212, 21.716], [5.914, 1.828, 15.723], [3.908, 9.074, 18.004], [5.625, 9.1, 22.005], [3.842, 2.24, 19.334], [7.371, 2.438, 21.519], [5.593, 3.6, 19.885], [9.24, 9.786, 17.715], [9.127, 5.288, 23.53], [9.249, 8.867, 19.725], [7.377, 4.965, 21.714], [0.435, 0.818, 17.528], [0.052, 1.916, 15.593], [8.737, 0.153, 15.902], [8.134, 3.489, 13.155], [3.639, 1.258, 17.528], [9.707, 9.106, 14.383], [5.484, 10.349, 17.288], [3.344, 2.056, 12.468], [8.7, 10.213, 13.098], [8.485, 2.6, 14.937], [6.954, 3.838, 15.672], [4.048, 2.699, 16.101], [6.894, 7.128, 15.301], [0.787, 7.268, 16.305], [7.391, 1.7, 12.606], [2.25, 6.325, 19.393], [2.666, 10.001, 15.924], [9.748, 6.557, 12.336]]}, "structure_after_r2SCAN": {"cell_angstrom": [10.5, 10.5, 29.0], "elements": "Si O O Si Si O O O O Si O O O Si O Si O Si O O O O Si O Si Si Si Si O O Si O O O Si Si Si Si O O O O Si O O O Si O O O O O O O O Si O O O O O O O O O Si O Si O Si O Si O O O Hf O O Hf O Hf Hf Hf O O Hf Hf O Hf O O O Hf O Hf O O O O O Hf Hf O O Hf O Hf O O O O O O Hf Hf O O Hf O O O O O Hf O Hf O O O Hf O Hf O O O Hf Hf O O Hf O O O O Y O Mg O Mg Y O O O Mg Mg O Mg O O O Mg", "tags": "01111010111010101101110001110011001101001000010100111111110111100010000121221121212121122221121111212221221111211112212212112222221221121211212111111111111111111", "positions_angstrom": [[6.169, 8.598, 8.85], [2.571, 9.802, 12.975], [10.102, 3.192, 10.072], [8.672, 1.089, 11.992], [4.042, 6.407, 15.904], [3.147, 6.063, 7.091], [3.744, 4.638, 13.253], [7.966, 6.501, 6.348], [5.482, 8.137, 10.234], [5.788, 8.399, 14.466], [6.004, 9.919, 15.007], [3.481, 0.656, 8.511], [6.374, 4.293, 13.58], [1.668, 5.991, 7.781], [5.936, 8.504, 12.859], [1.436, 3.488, 6.482], [0.522, 0.466, 14.259], [1.773, 9.941, 14.418], [7.749, 8.847, 9.041], [0.604, 9.009, 17.56], [4.988, 1.176, 10.534], [2.472, 9.084, 10.346], [9.06, 3.06, 6.828], [9.16, 4.525, 7.472], [2.323, 1.757, 8.698], [10.414, 3.536, 11.632], [5.23, 4.675, 12.529], [1.3, 8.006, 9.983], [2.502, 4.258, 5.469], [5.231, 5.897, 5.691], [8.988, 8.021, 9.64], [5.074, 5.109, 15.893], [0.892, 1.212, 9.22], [1.892, 6.64, 9.261], [5.257, 7.582, 11.716], [2.624, 3.431, 13.213], [6.396, 6.218, 6.835], [2.499, 8.598, 11.925], [6.425, 4.864, 7.772], [9.197, 1.808, 7.861], [4.382, 7.653, 14.909], [5.918, 7.503, 7.69], [6.14, 3.351, 7.195], [2.119, 2.193, 7.146], [5.834, 2.175, 8.265], [2.984, 2.766, 9.825], [3.899, 4.96, 6.118], [3.683, 7.55, 12.09], [10.445, 3.09, 5.887], [4.702, 3.563, 6.446], [1.111, 7.645, 11.647], [1.387, 3.851, 12.228], [9.48, 4.747, 12.133], [1.02, 8.515, 14.525], [5.709, 6.061, 11.868], [4.094, 2.445, 11.005], [5.09, 3.692, 11.236], [8.944, 0.852, 10.396], [7.493, 2.953, 6.313], [9.203, 7.313, 13.932], [8.752, 7.641, 11.13], [10.49, 8.725, 9.411], [2.223, 3.048, 14.734], [9.209, 6.753, 8.679], [0.376, 6.528, 6.86], [5.028, 0.92, 8.929], [9.85, 2.205, 12.431], [9.854, 1.72, 9.343], [5.696, 10.062, 8.429], [9.309, 6.097, 7.23], [1.32, 4.409, 7.842], [8.427, 7.064, 15.306], [7.302, 10.541, 21.477], [7.263, 9.474, 17.765], [2.048, 2.806, 23.243], [5.552, 4.177, 21.767], [8.593, 5.529, 15.846], [7.23, 6.474, 17.8], [3.804, 6.761, 22.87], [2.05, 9.166, 19.646], [2.052, 4.176, 21.77], [7.245, 1.14, 14.484], [9.051, 9.427, 21.77], [5.642, 1.511, 18.9], [5.555, 5.615, 23.294], [7.274, 2.592, 19.198], [0.365, 7.772, 19.213], [7.3, 8.015, 21.286], [0.304, 6.762, 22.87], [0.299, 8.014, 21.286], [9.052, 8.057, 23.243], [5.559, 9.161, 19.706], [2.145, 10.473, 17.777], [5.554, 0.366, 23.293], [1.893, 5.107, 17.89], [2.438, 6.068, 16.02], [9.078, 6.681, 19.43], [9.076, 3.891, 19.561], [2.049, 8.056, 23.245], [9.174, 8.208, 16.229], [2.051, 9.426, 21.771], [7.304, 6.762, 22.869], [3.797, 8.014, 21.287], [2.008, 1.388, 19.329], [0.302, 1.513, 22.868], [0.302, 10.54, 21.48], [0.232, 2.44, 19.051], [5.512, 6.65, 19.603], [8.823, 1.382, 18.769], [4.335, 6.849, 17.46], [0.298, 2.764, 21.284], [3.725, 4.077, 17.739], [0.286, 3.754, 17.459], [8.94, 5.311, 17.952], [7.245, 7.979, 19.191], [9.052, 0.365, 23.293], [3.795, 2.764, 21.284], [5.583, 5.306, 18.125], [0.304, 5.291, 21.48], [2.053, 0.364, 23.294], [1.918, 3.896, 19.573], [5.549, 2.807, 23.239], [0.229, 6.326, 17.59], [3.897, 7.968, 19.208], [2.055, 5.614, 23.295], [3.802, 1.513, 22.868], [9.049, 2.807, 23.239], [3.802, 5.29, 21.48], [5.55, 8.057, 23.242], [9.052, 4.178, 21.768], [7.209, 3.91, 17.615], [7.303, 1.514, 22.866], [3.801, 10.54, 21.48], [5.84, 2.082, 15.609], [3.819, 9.352, 17.765], [5.551, 9.428, 21.769], [3.767, 2.55, 19.126], [7.297, 2.766, 21.283], [5.517, 3.923, 19.66], [9.183, 10.069, 17.53], [9.053, 5.616, 23.293], [9.192, 9.182, 19.506], [7.303, 5.293, 21.478], [0.353, 1.09, 17.354], [-0.028, 2.169, 15.412], [8.667, 0.434, 15.75], [8.082, 3.691, 12.994], [3.569, 1.54, 17.353], [9.662, 9.316, 14.25], [5.412, 10.636, 17.137], [3.349, 2.186, 12.429], [8.572, 10.385, 13.043], [8.416, 2.849, 14.784], [6.9, 4.074, 15.523], [3.974, 2.942, 15.929], [6.861, 7.398, 15.119], [0.744, 7.517, 16.093], [7.325, 1.894, 12.465], [2.178, 6.632, 19.157], [2.598, 10.342, 15.715], [9.837, 6.676, 12.28]]}, "run_times": ["melt and quench of 2 cells with the learned potential PET-MAD, 64 runs (161 atoms): 2,203 to 5,291 s each on 4 vCPUs (AMD EPYC, Intel Xeon).", "r²SCAN relaxation, 128 runs (161 atoms): 107 to 1,640 s each on 16 vCPUs (AMD EPYC, Intel Xeon).", "HSE06 single point, 4 runs (161 atoms): 355 to 599 s each on 16 vCPUs (AMD EPYC)."]}